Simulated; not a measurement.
{"property": "XPS core-level shifts at a defect", "host": "silicon", "formula": "Si", "space_group": "Fd-3m", "defect": "Au on a site of Si next to Te on a site of Si", "symbol": "Au_Si–Te_Si(-1)", "charge": -1, "series": ["Core-level shifts of Au in silicon", "Core-level shifts of Te in silicon", "Core-level shifts of the host's atoms around a guest on a site of Si next to Te on a site of Si in silicon"], "method": "Every value is calculated by DFT, and not measured, in the plane-wave PAW program VASP 6.6.1. The cell has 216 sites, on a lattice from r²SCAN in our DFT code, with one mean-value k-point, a cutoff of 320 eV and the PAW files Au, Si_GW and Te_GW. The start is the lowest state of this charge in an earlier search of many sites, shapes and spins, in r²SCAN and HSE06. Its relaxation is in the meta-GGA r²SCAN, as a closed shell. That state's bonds, charges and core levels are used to choose at most three atoms, within 5.5 Å of the defect. On that structure, r²SCAN, the screened hybrid HSE06 and the GGA PBEsol give each one's binding energy as the difference of two total energies (ΔSCF), without and with a whole core hole. Its electron leaves the cell, the valence electrons relax, and the atoms and the other core electrons are held. The hole has no spin, and there is no spin–orbit coupling. Such an energy holds a constant of the PAW file, so only its shift is given, from a reference in the same supercell. Our own code aligns each cell with the perfect one by its far atoms' core levels, and takes out the potential of a charged defect's images, as Kumagai and Oba's point charges (Phys. Rev. B 89, 195205) in the crystal's calculated static permittivity. The warm-ups start from neutral atoms' density, which in a charged cell draws a harmless warning from VASP's mixer (BRMIX).", "definitions": "A positive shift is to a higher binding energy. It's that between two peaks of one sample, with one Fermi level, in the limit of few defects. A defect that moves the Fermi level also moves all the peaks together, which isn't counted. A charged defect's own potential is counted, with no screening by free carriers or by a nearby defect of the other sign. The initial-state part is from the Kohn–Sham core level in the ground state, and the screening part is the rest, which is negative where the electrons screen the hole better than at the reference. The final state is the one that an SCF with a closed shell reached, and there are no satellites, widths or intensities. Few atoms lie beside a dilute defect, so a shift doesn't show that its peak could be seen. A small v is a vacancy.", "lab_check": "This method missed its lab check, whose mark was a mean miss of 25%. On 36 shifts of a host's atom with one or two known bonds changed, r²SCAN's mean miss was 0.63 eV, or 56% of the measured shifts' mean size (59% in HSE06 and 52% in PBEsol). Of the 34 that were measured at 0.3 eV or more, it gave 33 the right sign and 1 almost no shift, but it gave the smaller shift of Si–H in silicon the wrong sign. All are lines of O, C, Si, Ge or As, so no metal's line was checked, and none was measured at a lone defect in a bulk crystal. They are of the same bond at a surface, at an interface or in a film, where its strain, screening and charge differ. Our shift was too large in 13 of the 14 where our defect was charged (mostly O–H), and too small in 15 of the 22 where it was neutral. On 6 shifts between two forms of a guest, mostly in heavily doped or implanted samples, r²SCAN's mean miss was 2.55 eV (89%), with every sign right. Most of that miss is from two shifts in SiO₂ between forms of opposite charge, which it made about 2.5 times too large.", "known_error": "In our tests in r²SCAN, a cell about twice as large moved 35 shifts at 16 charged defects by a mean 0.02 eV (1.5% of their mean size) and at most 0.08, and 12 shifts at 6 neutral ones by a mean 0.04 eV (6%) and at most 0.15, at a deep defect in silicon. A cutoff of 600 eV with harder PAW files for the light elements moved 20 shifts by a mean 0.01 eV (0.7%). Like atoms' core levels in the perfect cells differ by up to 0.04 eV, and mostly by under 0.01, so a shift of under 0.1 eV means little. Searching 61 defects again, with three times the random moves, found a lower state at 7 of their 183 stable charges (4%).", "notes": ["Of the reference Au_Si(-1): In the search for starts, another spin was too close to this closed shell to tell which is lower.", "With one k-point, atoms that should be alike beside a deep defect in silicon can differ in their places and shifts, and the most shifted of them is the one given. ", "Au's PAW file holds its 5s and 5p shells frozen. It wasn't tested, but in our tests on gas molecules such files made W's and Pt's 4f shifts 31 and 4% larger than all-electron ΔSCF's in PySCF.", "In our tests on a few gas molecules, the frozen core of this PAW file for Si made Si 2p shifts about 10% larger than all-electron ΔSCF's in PySCF with bonds to F or Cl, and about 20% with bonds to O."], "lines": [{"line": "Au 4f", "atom": "Au1", "which": "the defect's own Au", "neighbours_in_r²SCAN": "3 Si at 2.34 Å and 1 Te at 2.71 Å", "against": "the line of Au_Si(-1) in the same crystal", "note": "With the hole in the reference the far atoms feel only part of the charge that they do of a hole in the perfect crystal (66% in r²SCAN and 55% in PBEsol). So some charge may have fallen towards that hole, or another final state may lie close by, and this shift is less sure.", "shift_eV": {"r²SCAN": -0.8, "HSE06": -0.92, "PBEsol": -0.65}, "agreement_between_methods": "The three methods agree on the sign. They span 0.27 eV, or 34% of their mean size.", "parts_in_r²SCAN_eV": {"initial_state": -0.92, "screening": 0.12}, "alignment_and_images_included_in_r²SCAN_eV": 0.05, "reference_sites_in_r²SCAN": [{"neighbours": "4 Si at 2.38 to 2.39 Å"}]}, {"line": "Te 3d", "atom": "Te2", "which": "the defect's own Te", "neighbours_in_r²SCAN": "3 Si at 2.57 Å and 1 Au at 2.71 Å", "against": "the line of Te_Si(+2) in the same crystal", "note": "With the hole the lowest empty level lies only 0.07 eV in PBEsol above the highest filled one, at this k-point. So some charge may have fallen towards that hole, or another final state may lie close by, and this shift is less sure.", "shift_eV": {"r²SCAN": -1.4, "HSE06": -1.41, "PBEsol": -1.28}, "agreement_between_methods": "The three methods agree on the sign. They span 0.13 eV, or 10% of their mean size.", "parts_in_r²SCAN_eV": {"initial_state": -1.45, "screening": 0.05}, "alignment_and_images_included_in_r²SCAN_eV": -0.63, "reference_sites_in_r²SCAN": [{"neighbours": "4 Si at 2.62 Å"}]}, {"line": "Si 2p", "atom": "Si4", "which": "the Si whose bonds the defect changes most, or one of several such, which is on or near a site of its own, 2.3 Å from the nearest part of the defect", "neighbours_in_r²SCAN": "3 Si at 2.32 to 2.33 Å and 1 Au at 2.34 Å", "against": "the line of Si in the perfect crystal", "shift_eV": {"r²SCAN": -1.05, "HSE06": -1.09, "PBEsol": -0.95}, "agreement_between_methods": "The three methods agree on the sign. They span 0.14 eV, or 14% of their mean size.", "parts_in_r²SCAN_eV": {"initial_state": -1.01, "screening": -0.04}, "alignment_and_images_included_in_r²SCAN_eV": -0.15, "reference_sites_in_r²SCAN": [{"neighbours": "4 Si at 2.36 Å"}]}], "structure_in_r²SCAN": {"shape": "One Au lies 0.38 Å from a 4-fold site of Si, with 3 Si at 2.34 Å and 1 Te at 2.71 Å. One Te lies on a 4-fold site of Si, with 3 Si at 2.57 Å and 1 Au at 2.71 Å. Those two atoms are 2.71 Å apart.", "largest_force_eV_per_Å": 0.03, "triplet_above_the_closed_shell_at_this_structure_and_k_point_eV": 0.39, "nearest_and_most_shifted_atoms": {"columns": "atom, x, y and z (Å from the defect's middle), and initial-state shift (eV; Au 4f, Si 2p and Te 3d) from its own site in the perfect crystal, or for one of the defect's own atoms from its reference", "rows": ["Au1 0.782 -0.781 -0.782 -0.92", "Te2 -0.781 0.781 0.782 -1.45", "Si3 1.976 0.843 -1.974 -0.95", "Si4 -0.841 -1.972 -1.983 -1.01", "Si5 1.983 -1.971 0.841 -1.00", "Si6 -2.285 2.289 -0.660 +0.40", "Si7 0.661 2.289 2.286 +0.40", "Si8 -2.289 -0.659 2.290 +0.38", "Si9 3.302 -0.533 -3.301 -0.49", "Si10 0.528 -3.306 -3.307 -0.50", "Si11 3.308 -3.306 -0.527 -0.50", "Si12 -3.527 -1.960 0.762 -0.10", "Si13 -2.158 -3.307 -0.614 -0.44", "Si14 -0.761 -1.960 3.528 -0.10", "Si15 0.615 -3.307 2.159 -0.44", "Si16 -3.529 0.766 -1.962 -0.09"]}, "references": {"Au_Si(-1)": "One Au lies on a 4-fold site of Si, with 4 Si at 2.38 to 2.39 Å.", "Te_Si(+2)": "One Te lies on a 4-fold site of Si, with 4 Si at 2.62 Å."}, "primitive_cell_Å": ["0.0000 2.7221 -2.7221", "-2.7221 -2.7221 0.0000", "0.0000 2.7221 2.7221"], "supercell_matrix": [[-3, -6, -3], [-3, 0, 3], [-3, 0, -3]], "nearest_image_Å": 16.3}, "run_times": ["r²SCAN relaxation in VASP, with core levels and a triplet's single point, 3 runs (216 atoms): 792 to 1,327 s each on 16 vCPUs (AMD EPYC, Intel Xeon).", "r²SCAN relaxation of the perfect cell in VASP, with core levels and Bader charges (216 atoms): 466 s on 16 vCPUs (AMD EPYC).", "r²SCAN single point in VASP, and its Bader charges in critic2 (216 atoms): 447 s on 16 vCPUs (Intel Xeon).", "r²SCAN single points without a core hole and with each, in VASP, from a semilocal warm-up, 4 runs (216 atoms): 456 to 2,266 s each on 16 vCPUs (AMD EPYC, Intel Xeon).", "HSE06 single point without a core hole, in VASP, from a semilocal warm-up, 4 runs (216 atoms): 758 to 1,664 s each on 16 vCPUs (AMD EPYC, Intel Xeon).", "HSE06 single point with a core hole, in VASP, from a semilocal warm-up, 6 runs (216 atoms): 870 to 1,200 s each on 16 vCPUs (AMD EPYC, Intel Xeon).", "PBEsol single points without a core hole and with each, in VASP, from a semilocal warm-up, 4 runs (216 atoms): 297 to 661 s each on 16 vCPUs (AMD EPYC, Intel Xeon).", "PBEsol single point without a core hole, in VASP, from a semilocal warm-up (216 atoms): 156 s on 16 vCPUs (AMD EPYC)."]}